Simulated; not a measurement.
{"formula": "K2ReBr6", "space_group": "Fm-3m", "property": "magnetic ordering temperature, exchange couplings and magnons", "method": {"name": "r²SCAN+rVV10 fit to collinear orders' energies, with a classical Monte Carlo", "program": "The DFT code and UppASD 6.0.2", "known_error": "On insulators in our tests, it came within a quarter of the measured ordering temperature for 8 of 17, and was mostly too high."}, "notes": ["The couplings are from the energies of collinear orders, with the relaxed crystal held. 8 runs were made, in cells of up to 36 atoms. The k-meshes have 12 to 36 points.", "The Curie–Weiss temperature is much rougher than an ordering temperature, and can have the wrong sign where couplings compete.", "A coupling's neighbours are the number of such pairs that an atom of its first site has, on average.", "With the same couplings, quantum spins S would have mean-field and Curie–Weiss temperatures (S + 1)/S times as large as these classical ones.", "The values leave out spin–orbit coupling.", "The remaining notes are on the crystal's structure and ground state.", "Without a U, the gap in r²SCAN+rVV10 of a compound with moments on an open d shell can be several times too narrow.", "The magnetic orders were compared without spin–orbit coupling, which is strong on Re, and can change which is lowest.", "r²SCAN+rVV10 can choose the wrong magnetic order, or give one to a crystal that really has none."], "caution": "Some of these results are doubtful; see the notes after them.", "values": {"neel_temperature_K": null, "mean_field_temperature_K": 42, "curie_weiss_temperature_K": -125, "model_keeps_the_order": true, "magnon_bandwidth_meV": 14, "fastest_magnon_speed_km_per_s": 11, "mean_spins_with_what_they_induce_μB": {"Re": 3.0}, "chief_couplings": [{"pair": "Re–Re", "distance_Å": 7.29, "neighbours": 12, "spins": "67% opposed", "J_meV": -2.7}]}, "measured": ["Measured: Curie-Weiss temperature -80 K."], "structure": {"cell": {"a": 10.303}, "sites": [["K", "8c", 0.25, 0.25, 0.25], ["Re", "4a", 0, 0, 0], ["Br", "24e", 0.2439, 0, 0]], "relaxed_in": "r²SCAN+rVV10", "starting_structure": "a measured one from the Crystallography Open Database"}, "ground_state": {"method": "r²SCAN+rVV10", "program": "dft", "energy_above_hull_meV_per_atom": 0, "magnetic_order": "antiferromagnetic"}, "notes_on_the_results": {"notes": ["They are fitted to E = −Σ J e·e over pairs of unit vectors, so a positive J favours parallel spins. There is 1 coupling, out to 7.3 Å, which takes in those of longer bonds. The fit misses the energies by 0.22 meV per spin, where those energies span 22 meV per spin. So large a misfit could hide weak couplings that matter, so the results are rough.", "All of one atom's couplings add up to: Re +10.8 meV. In such a sum each counts as positive where it favours this order. In the model, parallel spins lie 22 meV per spin above this order, with the structure held.", "In the model this order is stable against every small turn, so no spiral, canting or other order lies lower.", "In a classical Monte Carlo (UppASD) it orders at 14 K, against 42 K in mean field. In two directions or three the order has next to no stiffness against a slow twist, since its couplings are weak there, or cancel. The Monte Carlo's figure then rests on what little holds the order together, and on the shape of the sample that was simulated, so it isn't given as a value. Whether and where the real crystal orders would also depend on quantum fluctuations and on the anisotropy, which is left out.", "The magnons are from linear spin-wave theory without anisotropy. The long waves' speed in the slowest direction couldn't be settled."]}, "run_times": {"this_property": ["r²SCAN+rVV10 single point, 4 runs (18 atoms, spin-polarised): from 13 s (25 k-points) to 21 s (36 k-points) on 4 vCPUs (AMD EPYC), summing to 67 s.", "r²SCAN+rVV10 single point, 4 runs (36 atoms, spin-polarised): from 15 s (12 k-points) to 18 s (16 k-points) on 16 vCPUs (AMD EPYC), summing to 65 s.", "UppASD, classical Heisenberg Monte Carlo temperature scan with the model's ground state and spin waves (2 spins and 12 couplings per cell, supercells of some thousands of spins): 22 s on 16 vCPUs (AMD EPYC).", "Together these used 28 vCPU-minutes."]}}